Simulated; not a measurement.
{"defect": "a vacancy of O", "passivant": "Mg in place of Hf beside it", "place": "0.7 Å into the monoclinic HfO₂ from interface 1, monoclinic HfO₂(001) under amorphous SiO₂", "stack": "monoclinic HfO₂(001) on amorphous SiO₂", "series": ["the passivants of one O vacancy (at O191, a vacancy of O) in a stack of monoclinic HfO₂(001) on amorphous SiO₂, by the passivant"], "model": "The clean cell has 267 atoms and is 11.5 × 11.6 Å in the plane. It repeats 13 Å of monoclinic HfO₂ and 14 Å of amorphous SiO₂, with no vacuum. The periodic stack has 13 Å of monoclinic HfO₂(001), at its own lattice, and 14 Å of amorphous SiO₂, with two abrupt interfaces and no hydrogen. The glass was melted and quenched between the crystal's faces, with springs to keep the crystal whole, on the learned potential NEP89, and then annealed on the learned potential PET-MAD, while a restraint kept the layers from polarising along the normal. This one was chosen from 8 that r²SCAN relaxed, by their energies, gaps, built-in fields and odd coordinations. r²SCAN aged it by keeping whichever of 377 local disturbances lowered it, and relaxed its atoms and its period. It is one model of many possible local structures.", "method": "Plane-wave PAW DFT in our DFT code, with waves that fade out about a cutoff of 510 eV and end at 561, the one k-point (¼, ¼, ¼) and 0.01 eV of Gaussian smearing. The meta-GGA r²SCAN and the screened hybrid HSE06 each relaxed all the atoms, at a fixed lattice. The learned potential PET-MAD, which knows no charge, relaxed 34 starts of the bare defect and 46 with the passivant, and proposed their forms. Rough neutral single points, and then the relaxed states' orbitals, suggested which charges could be stable with the Fermi level between about -0.5 and 6.9 eV on HSE06's scale below. No charge past ±4 was tried, nor past ±2 in a cell that differs from the clean one only by an O atom or an added H. r²SCAN relaxed the likeliest forms, and any that were built by rule, with the charge +2, +1 or 0 when bare and +2, +1, 0, −1 or −2 with the passivant. In each charge that the bare defect or the passivated one held, it also relaxed any new form among the lowest two that another learned potential found from those forms and 32 or more distortions. For the bare and the passivated defect that search had two rounds, whose starts and forms are counted together, repeats included. The second had more and other distortions, and handed up to twice as many forms to r²SCAN. HSE06 relaxed the lowest of them, and further starts. Each charge's lowest state was then solved again with a free spin and a search for lower electronic states. A charge counts only if it stays at the defect, and its periodic images are removed by this study's own solution of Komsa and Pasquarello's model for layered dielectrics. The single points are only of the charges that HSE06 holds. So small a cell can't show a shallow level. A layer's band edges are calculated apart, in the same functional on a k-mesh, and lined up by the potential at its inner atoms. They are the bulk material's, and lack a thin layer's confinement, though a monolayer's are those of the lone sheet. A crystal's have r²SCAN's shift from spin–orbit coupling, which nothing else has, and a glass's lie in the tails of its bands. No energy has vibrations or temperature.", "known_errors": "Against 10 measured activation energies of H₂'s reaction with dangling bonds and of the H's loss, with zero-point terms, HSE06 was 0.35 eV off on average (16% of their size). That missed our marks, but beat predicting no change between like cases. The others' mean misses were: HISS 0.36 eV (17%), r²SCAN 0.39 eV (18%). At the Si and Ge of a channel, its barriers counted from H₂ in the gas were on average 0.33 eV too low (21%), and its energies to free an H atom 0.48 eV too high (18%). Some of the measured barriers count from H₂ dissolved in the oxide, which could move that first error by 0.1 eV (6%) either way. Those are all in Si, SiGe, SiC or SiO₂, and no other material's, passivant's or step's energy was checked. r²SCAN's anharmonic X–H stretches were on average 2.6% from 12 measured ones, some of them on free surfaces. That failed our check, as it did no better between like cases than predicting no change. Against 10 measured levels of dangling bonds at Si and SiC under SiO₂, HSE06 was 0.58 eV off on average (28% of the gap). That failed our check, as it did no better between like cases than predicting no change. On Si its +1/0 levels were on average 0.31 eV too low (28%), and its 0/−1 levels 0.13 eV too high (12%). On SiC those of a C adatom over a second-layer C, which may not be the measured centre, were 2.01 eV too high (62%). Against 46 measured levels of main-group defects in bulk crystals, placed in the middle of such stacks' channels, HSE06 gave a value for 43, and was 0.13 eV off on average (7% of the gap). That missed our marks, but beat predicting no change between like cases. Against 24 measured levels of transition metals placed likewise, HSE06 was 0.18 eV off on average (13% of the gap). That passed our check. Against 9 measured levels in insulators, which are less surely assigned, HSE06 gave a value for 7, and was 0.54 eV off on average (8% of the insulator's calculated gap), mostly too low. That missed our marks, but beat predicting no change between like cases. Against 36 measured valence offsets at insulators, HSE06 was 0.73 eV off on average (36% of their size), mostly too low. That missed our marks, but beat predicting no change between like cases. HSE06's isotropic hyperfine couplings were a median of 22% from 9 measured ones. That missed our marks, but beat predicting no change between like cases. This stack's HSE06 barrier for holes from monoclinic HfO₂ into amorphous SiO₂, as a mean over its interfaces, is 0.44 eV (43%) under the median of 2 laboratories' measurements. A 4×4 k-mesh moved r²SCAN's formation energies of seven defects by up to 0.03 eV (about 1%) in a stack on Si that is 12 Å wide, and a Si vacancy's by 0.18 eV (about 5%) in one of 11 Å. The search for forms had one round unless the method says two, and it can miss a lower one, above all in a glass. After one round, a harder search put some charge over 0.1 eV lower in r²SCAN in 18 of 70 random defects, by 0.55 eV on average (19% of those formation energies) and up to 1.3. After two, a third round did so in 8 of 50 others, by 0.47 eV on average (23% of those formation energies) and up to 1.0. A state with fewer than two unpaired electrons had our DFT code's light search for lower electronic states, and its standard one lowered none of 180 such states. In 139 defects, VASP's r²SCAN levels on the same structures differed by 0.02 eV on average (0.8% of the first layer's HSE06 gap). In 73 cases drawn at random, a wider search from another seed found a passivated form over 0.1 eV lower in r²SCAN for 21, by up to 3.44 eV (74% of its binding energy). In 69 cases, VASP's r²SCAN binding energy on the same structures differed by 0.03 eV on average (0.5%).", "notes": ["With the passivant: In r²SCAN the search found a lower electronic state for charge −2, whose energy is given without a relaxation of its own.", "With the passivant: In charge −2 the atoms ended in different forms in HSE06 and r²SCAN, so part of their difference is one of structure.", "With the passivant: At a level outside the gap of monoclinic HfO₂, one of the two charges would in time give its carrier to those bands. It stays at the defect here, since this thin cell's gap is wider or its own atoms hold it."], "conventions": "Edges, levels and orbitals count from each functional's own valence edge of monoclinic HfO₂, where that layer comes nearest to the bare defect. A built-in field makes that edge vary with depth, which moves any energy that changes the charge. A binding energy is what it takes to remove the passivant, and a reaction energy is negative where passivation gives energy off. A solid element has its r²SCAN structure, a dense k-mesh, and no spin unless it's Cr, Mn, Fe, Co or Ni. A hybrid's energy for a metal is a doubtful zero, as the program often warned there of an unstable state, and its search lowered Co and Ni by 0.1 to 0.3 eV an atom. An energy at an edge or at mid-gap has the Fermi level there in monoclinic HfO₂, and each defect in its lowest held charge. Atoms keep their numbers in the clean stack, added ones follow those, and z runs across the layers. Each near atom is at its periodic image nearest the defect, so a bond may cross the cell's edge. An IAO charge is an atom's charge in our DFT code's intrinsic atomic orbitals.", "band_edges_eV": {"HSE06": {"monoclinic HfO₂": {"valence": 0.0, "conduction": 5.68}, "amorphous SiO₂": {"valence": -0.54, "conduction": 6.93}}, "HISS": {"monoclinic HfO₂": {"valence": 0.0, "conduction": 6.51}, "amorphous SiO₂": {"valence": -0.62, "conduction": 7.92}}, "TASK": {"monoclinic HfO₂": {"valence": 0.0, "conduction": 5.51}, "amorphous SiO₂": {"valence": -0.47, "conduction": 8.02}}, "r²SCAN": {"monoclinic HfO₂": {"valence": 0.0, "conduction": 4.58}, "amorphous SiO₂": {"valence": -0.45, "conduction": 5.91}}, "G₀W₀ from HSE06, in the bulk crystal, on HSE06's scale, with no like correction to the defect's levels": {"known_error": "G₀W₀'s edges aren't shown to be better than the hybrids'. It has no vertex terms or vibrations, its gap of Si is 1.41 eV, or 26% over the 1.12 measured at room temperature, and a start from r²SCAN made seven crystals' gaps 6 to 15% narrower.", "monoclinic HfO₂": {"valence": -0.84, "conduction": 5.76}}}, "reaction_energy_at_mid-gap_eV": {"exchanging atoms with hcp Mg and hcp Hf": {"HSE06": 2.34, "HISS": 2.8, "r²SCAN": 1.92}}, "effect on the gap of monoclinic HfO₂": {"bare, it has a deep level in the gap; with the passivant, it has a deep level in the gap": ["HSE06", "HISS", "TASK", "r²SCAN"]}, "lowest_held_charges_as_the_Fermi_level_rises_through_that_gap": {"bare": {"HSE06": ["+2", "+1", "0"], "HISS": ["+2", "+1", "0"], "TASK": ["+2", "+1", "0"], "r²SCAN": ["+2", "+1", "0"]}, "passivated": {"HSE06": ["0", "−1"], "HISS": ["0", "−1"], "TASK": ["0", "−1"], "r²SCAN": ["0", "−1"]}}, "charge_transition_levels_eV": {"bare": {"+2/+1": {"HSE06": 3.91, "HISS": 4.47, "TASK": 3.54, "r²SCAN": 3.13}, "+1/0": {"HSE06": 4.51, "HISS": 5.15, "TASK": 4.19, "r²SCAN": 3.8}}, "passivated": {"0/−1": {"HSE06": 5.18, "HISS": 5.81, "TASK": 4.78, "r²SCAN": 4.35}, "−1/−2": {"HSE06": 5.99, "HISS": 6.8, "TASK": 5.87, "r²SCAN": 5.22}}}, "agreement_of_the_functionals": {"all_give_the_reaction_with_the_elements_one_sign": true}, "bare_at_mid-gap_in_HSE06": [{"charge": "+2", "net_spin_moment_mu_B": 0, "atoms": [{"atom": "Hf44", "bonds_angstrom": {"O121": 2.043, "O104": 2.046, "O97": 2.054, "O118": 2.08, "O135": 2.115, "O149": 2.172}, "iao_charge": 1.58, "iao_charge_in_the_clean_stack": 1.54}, {"atom": "Hf49", "bonds_angstrom": {"O124": 1.923, "O141": 2.015, "O114": 2.037, "O108": 2.096, "O244": 2.182}, "iao_charge": 1.6, "iao_charge_in_the_clean_stack": 1.58}], "distances_across_the_defect_angstrom": {"Hf44–Hf49": 4.09}, "largest_move_of_a_host_atom_angstrom": {"within 5 Å": 0.47, "beyond": 0.18}, "localised_orbitals": [{"eV": 4.91, "spin": "both", "filling": 0.0, "share_on_the_near_atoms": 0.74, "largest_shares": {"Hf49": 0.26, "Hf44": 0.17, "O244": 0.06, "O149": 0.05}}], "included_correction_for_periodic_images_eV": 0.22}], "passivated_in_HSE06": [{"charge": "0", "net_spin_moment_mu_B": 0, "atoms": [{"atom": "Mg268", "bonds_angstrom": {"O121": 2.037, "O135": 2.057, "O97": 2.071, "O104": 2.083, "O118": 2.088, "O149": 2.484}, "iao_charge": 1.66}, {"atom": "Hf49", "bonds_angstrom": {"O124": 1.925, "O141": 2.022, "O114": 2.032, "O108": 2.095, "O244": 2.157}, "iao_charge": 1.61, "iao_charge_in_the_clean_stack": 1.58}], "new_bonds_angstrom": {"O97–Mg268": 2.07, "O104–Mg268": 2.08, "O118–Mg268": 2.09, "O121–Mg268": 2.04, "O135–Mg268": 2.06, "O149–Mg268": 2.48}, "largest_move_of_a_host_atom_angstrom": {"within 5 Å": 0.3, "beyond": 0.11}, "localised_orbitals": [{"eV": 5.9, "spin": "both", "filling": 0.0, "share_on_the_near_atoms": 0.57, "largest_shares": {"Hf49": 0.34, "Hf39": 0.07, "O108": 0.06, "O124": 0.05}}], "included_correction_for_periodic_images_eV": 0.0, "near_atoms_angstrom": {"Mg268": [-0.3, 0.95, -0.52], "O97": [0.13, -0.44, -2.0], "O121": [1.72, 1.04, -0.72], "O149": [-1.74, -0.03, 1.25], "O135": [-0.1, 2.37, 0.95], "O118": [-2.17, 0.51, -1.34], "O248": [2.18, 1.12, 1.77], "Hf49": [1.23, -2.82, -0.02], "O244": [2.46, -1.48, 1.14], "O104": [-0.62, 2.71, -1.58], "Hf38": [2.04, 0.06, -2.49], "O124": [-0.57, -3.11, -0.64], "Si161": [-1.88, -0.87, 2.6], "Si171": [1.32, 2.57, 1.67], "O114": [2.45, -1.89, -1.35], "Si189": [2.37, -0.43, 2.38], "O146": [-1.05, -2.31, 2.4], "O242": [1.09, -0.89, 3.2], "Hf40": [-2.47, 2.35, -2.47], "O141": [1.33, -4.46, 1.16], "O108": [1.69, -4.31, -1.41]}}, {"charge": "−1", "net_spin_moment_mu_B": 1, "atoms": [{"atom": "Mg268", "bonds_angstrom": {"O121": 2.032, "O97": 2.102, "O135": 2.105, "O118": 2.106, "O104": 2.193}, "iao_charge": 1.61}, {"atom": "Hf49", "bonds_angstrom": {"O124": 2.018, "O114": 2.025, "O141": 2.071, "O244": 2.147, "O108": 2.377}, "iao_charge": 1.25, "iao_charge_in_the_clean_stack": 1.58}], "new_bonds_angstrom": {"O97–Mg268": 2.1, "O104–Mg268": 2.19, "O118–Mg268": 2.11, "O121–Mg268": 2.03, "O135–Mg268": 2.1}, "largest_move_of_a_host_atom_angstrom": {"within 5 Å": 0.21, "beyond": 0.11}, "hirshfeld_spins": {"Hf49": 0.59, "Mg268": 0.1}, "hyperfine_couplings_MHz": [{"atom": "Hf49", "isotope": "Hf-177", "isotropic": 571.3, "principal_values": [556.8, 563.8, 593.4]}, {"atom": "O108", "isotope": "O-17", "isotropic": -23.8, "principal_values": [-29.7, -21.0, -20.7]}, {"atom": "O97", "isotope": "O-17", "isotropic": -23.3, "principal_values": [-28.7, -20.6, -20.5]}, {"atom": "Mg268", "isotope": "Mg-25", "isotropic": -14.3, "principal_values": [-16.2, -13.5, -13.4]}], "localised_orbitals": [{"eV": 4.5, "spin": "up", "filling": 1.0, "share_on_the_near_atoms": 0.88, "largest_shares": {"Hf49": 0.51, "Mg268": 0.1}}], "included_correction_for_periodic_images_eV": 0.06}, {"charge": "−2", "net_spin_moment_mu_B": 0, "atoms": [{"atom": "Mg268", "bonds_angstrom": {"O121": 2.108, "O135": 2.198, "O118": 2.231, "O97": 2.245, "O149": 2.455, "Hf49": 3.148}, "iao_charge": 1.38}, {"atom": "Hf49", "bonds_angstrom": {"O114": 2.025, "O124": 2.03, "O141": 2.131, "O244": 2.15, "O108": 2.693, "Mg268": 3.148}, "iao_charge": 0.98, "iao_charge_in_the_clean_stack": 1.58}], "new_bonds_angstrom": {"Hf49–Mg268": 3.15, "O97–Mg268": 2.25, "O118–Mg268": 2.23, "O121–Mg268": 2.11, "O135–Mg268": 2.2, "O149–Mg268": 2.46}, "largest_move_of_a_host_atom_angstrom": {"within 5 Å": 0.26, "beyond": 0.19}, "localised_orbitals": [{"eV": 5.2, "spin": "both", "filling": 1.0, "share_on_the_near_atoms": 0.9, "largest_shares": {"Hf49": 0.38, "Mg268": 0.24}}], "included_correction_for_periodic_images_eV": 0.22}], "higher_forms_with_the_passivant": {"charge −1": {"r²SCAN": [{"eV_higher": 0.53, "net_spin_moment_mu_B": 1, "new_bonds_angstrom": {"Hf49–O97": 2.19, "O97–Mg268": 2.19, "O104–Mg268": 2.23, "O118–Mg268": 2.05, "O121–Mg268": 2.05, "O135–Mg268": 2.05, "O149–Mg268": 2.26}}]}, "charge −2": {"HSE06": [{"eV_higher": 0.05, "net_spin_moment_mu_B": 0, "new_bonds_angstrom": {"O97–Mg268": 2.06, "O104–Mg268": 2.08, "O118–Mg268": 2.11, "O121–Mg268": 2.0, "O133–Si171": 2.07, "O135–Mg268": 2.07}}], "r²SCAN": [{"eV_higher": 0.04, "net_spin_moment_mu_B": 0, "new_bonds_angstrom": {"Hf49–Mg268": 3.19, "O97–Mg268": 2.24, "O118–Mg268": 2.21, "O121–Mg268": 2.11, "O135–Mg268": 2.18, "O149–Mg268": 2.37}}]}}, "charges_tried_and_not_held_with_the_passivant": {"r²SCAN": {"+2": "a hole lay in the stack's own filled states, wholly or in part", "+1": "a hole lay in the stack's own filled states, wholly or in part"}}, "run_times": ["r²SCAN relaxation in our DFT code, 4 runs (266 to 267 atoms): 122 to 332 s each on 16 vCPUs (AMD EPYC).", "search of the defect's forms with the learned potential PET-MAD, 4 runs (266 atoms): 150 to 326 s each on 16 vCPUs (AMD EPYC, Intel Xeon).", "r²SCAN single point with a search for lower states in our DFT code, 4 runs (266 to 267 atoms): 174 to 376 s each on 32 vCPUs (AMD EPYC).", "r²SCAN rough single points on the proposed forms in our DFT code, 5 runs (266 atoms): 48 to 279 s each on 16 vCPUs (AMD EPYC, AMD EPYC 9755).", "relaxations with a learned potential, and not DFT, 12 runs (266 atoms): 8 to 18 s each on one shared H100.", "HSE06 relaxation in our DFT code, 4 runs (266 to 267 atoms): 339 to 890 s each on 32 vCPUs (AMD EPYC).", "HSE06 single point with a search for lower states in our DFT code, 3 runs (266 to 267 atoms): 61 to 67 s each on one H200.", "HSE06 single point with a search for lower states in our DFT code, 4 runs (266 atoms): 63 to 85 s each on one H100.", "HISS single point with a search for lower states in our DFT code, 3 runs (266 to 267 atoms): 87 to 106 s each on one H200.", "HISS single point with a search for lower states in our DFT code, 4 runs (266 atoms): 79 to 124 s each on one H100.", "TASK single point with a search for lower states in our DFT code, 3 runs (266 atoms): 181 to 414 s each on 32 vCPUs (AMD EPYC).", "TASK single point with a search for lower states in our DFT code (267 atoms): 20 s on one H200.", "r²SCAN relaxation in our DFT code, 21 runs (266 to 267 atoms): 12 to 54 s each on one H100.", "r²SCAN single point with a search for lower states in our DFT code, 3 runs (266 atoms): 18 to 49 s each on one H100.", "HSE06 relaxation in our DFT code, 4 runs (266 atoms): 22 to 42 s each on one H100.", "TASK single point with a search for lower states in our DFT code, 3 runs (266 atoms): 19 to 39 s each on one H100."]}